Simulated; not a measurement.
{"formula": "Ca3ScIn4", "space_group": "P4/mmm", "property": "electric field gradients and quadrupole couplings", "method": {"name": "r²SCAN", "program": "dft", "known_error": "In our tests on 74 crystals, 83 quadrupole couplings of various elements lay typically 10% from the measured ones, and within 25% four times in five, though small ones can be far off."}, "notes": ["The gradients are for atoms at rest. Vzz is the tensor's principal value of largest size. A coupling is the size of eQVzz/h, for the isotope's tabulated quadrupole moment Q (Stone, IAEA, INDC(NDS)-0833, 2021). A site's number counts its element's sites in the structure's order.", "Spin–orbit coupling is left out, which can move the gradients at and beside In. In our tests it moved some heavy elements' by next to nothing, and Bi's in Bi₂Se₃ by over half."], "caution": "Some of these results are doubtful; see the notes after them.", "structure": {"cell": {"a": 3.706, "c": 15.516}, "sites": [["Ca", "1a", 0, 0, 0], ["Ca", "2g", 0, 0, 0.2617], ["Sc", "1b", 0, 0, 0.5], ["In", "2h", 0.5, 0.5, 0.1321], ["In", "2h", 0.5, 0.5, 0.3936]], "relaxed_in": "r²SCAN", "starting_structure": "a calculated one from the Alexandria database"}, "values": {"sites": {"Ca1": {"Vzz_1e21_V_per_m2": -0.26, "asymmetry": 0.0, "isotope": "43Ca", "quadrupole_coupling_size_MHz": 0.254, "highest_NQR_line_MHz": 0.054}, "Ca2": {"Vzz_1e21_V_per_m2": -0.43, "asymmetry": 0.0, "isotope": "43Ca", "quadrupole_coupling_size_MHz": 0.427, "highest_NQR_line_MHz": 0.091}, "Sc": {"Vzz_1e21_V_per_m2": 1.69, "asymmetry": 0.0, "isotope": "45Sc", "quadrupole_coupling_size_MHz": 8.98, "highest_NQR_line_MHz": 1.92}, "In1": {"Vzz_1e21_V_per_m2": -3.69, "asymmetry": 0.0, "Vzz_axis": "along c", "isotope": "115In", "quadrupole_coupling_size_MHz": 68.9, "highest_NQR_line_MHz": 11.5}, "In2": {"Vzz_1e21_V_per_m2": 0.61, "asymmetry": 0.0, "Vzz_axis": "along c (towards a neighbouring In)", "isotope": "115In", "quadrupole_coupling_size_MHz": 11.5, "highest_NQR_line_MHz": 1.91}}}, "ground_state": {"method": "r²SCAN", "program": "dft", "energy_above_hull_meV_per_atom": 20, "magnetic_order": "none"}, "notes_on_the_results": {"notes": ["At In1, a coarser mesh of k-points changes the gradient by 5%.", "At In2, a coarser mesh of k-points changes the gradient by 23%.", "By Löwdin's projections, In1's p orbital along the axis of Vzz holds 0.86 electrons, and the two across it 0.76 each on average; In2's p orbital along the axis of Vzz holds 0.80 electrons, and the two across it 0.82 each on average. These counts move charge from anions to cations, so they compare only between sites with like neighbours, and to about 0.03 electron. In our tests an imbalance of under 0.2 electron followed the gradient poorly.", "At Ca1, Ca2 and Sc, a coarser mesh of k-points may change the gradient by up to a quarter, or by 0.04 × 10²¹ V/m² where it is small."]}, "run_times": {"this_property": ["r²SCAN single point with electric field gradients (8 atoms, 1,936 k-points): 10 s on 16 vCPUs (AMD EPYC).", "r²SCAN single point with electric field gradients (8 atoms, 864 k-points): 21 s on 4 vCPUs (AMD EPYC).", "r²SCAN single point (8 atoms, 392 k-points): 17 s on 4 vCPUs (AMD EPYC).", "Together these used 5.2 vCPU-minutes."]}}